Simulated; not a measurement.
{"formula": "Dy2Cu(SO4)2(TeO3)2", "space_group": "P-1", "property": "band gap", "method": {"name": "HSE06, without phonons or spin–orbit coupling, but for the values that name the coupling", "program": "our DFT code", "known_error": "In our tests on nine magnetic oxides of copper, HSE06's gap was always wider than the measured one, by 1.4 eV on average."}, "notes": ["Whether the gap is direct is judged in the zone of the magnetic cell, which is twice as large as the crystal's primitive cell and folds its bands.", "Real 4f levels can lie within the gap, and absorb light below it.", "Excitations within a partly filled d shell can absorb light far below this gap.", "That is with the moments along c, and is only an estimate, since a magnet's band edges may be other states in the two methods.", "The remaining notes are on the crystal's structure and ground state.", "Dy is calculated as trivalent, with its 4f electrons held in the core, so their moment and levels are left out. Its PAW file is pslibrary's, regenerated with an added f projector that was set by agreement with VASP.", "The ground state's values with spin–orbit coupling are our DFT code's without it, plus the changes that VASP finds in r²SCAN, since our DFT code can't add it with our PAW files that hold 4f electrons in the core.", "r²SCAN can choose the wrong magnetic order, or give one to a crystal that really has none."], "structure": {"cell": {"a": 5.159, "b": 7.832, "c": 8.118, "alpha": 62.38, "beta": 74.08, "gamma": 85.28}, "sites": [["Dy", "2i", 0.066, 0.2501, 0.5209], ["Cu", "1a", 0, 0, 0], ["Te", "2i", 0.4926, 0.7273, 0.1531], ["S", "2i", 0.257, 0.7459, 0.7504], ["O", "2i", 0.1413, 0.743, 0.9371], ["O", "2i", 0.1485, 0.5837, 0.7385], ["O", "2i", 0.1763, 0.921, 0.5934], ["O", "2i", 0.2524, 0.9275, 0.1569], ["O", "2i", 0.2536, 0.5591, 0.3888], ["O", "2i", 0.2708, 0.1866, 0.7562], ["O", "2i", 0.4469, 0.2599, 0.287]], "relaxed_in": "r²SCAN", "starting_structure": "a measured one from the Crystallography Open Database"}, "values": {"band_gap_eV": 4.34, "gap_type": "indirect, but nearly direct", "least_direct_gap_eV": 4.36, "band_gap_with_spin_orbit_eV": 4.33, "sizes_of_the_largest_moments_within_atomic_spheres_μB": {"Cu": 0.76}}, "ground_state": {"method": "r²SCAN", "program": "our DFT code", "energy_above_hull_meV_per_atom": 0, "band_gap_eV": 1.68, "band_gap_with_spin_orbit_eV": 1.67, "magnetic_order_without_4f_moments": "antiferromagnetic"}, "notes_on_the_results": {"notes": ["The gap with spin–orbit coupling is HSE06's, less the 0.01 eV that the coupling takes from the gap in VASP's r²SCAN on this structure."]}, "run_times": {"this_property": ["Our DFT code, HSE06 single point with band energies (42 atoms, 18 k-points, bands at 6 k-points, spin-polarised): 10 min on 32 vCPUs (AMD EPYC)."]}}